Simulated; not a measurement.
{"formula": "RbNa2Sn2Br7", "space_group": "Imm2", "property": "electric field gradients and quadrupole couplings", "method": {"name": "r²SCAN+rVV10", "program": "dft", "known_error": "In our tests on 74 crystals, 83 quadrupole couplings of various elements lay typically 10% from the measured ones, and within 25% four times in five, though small ones can be far off."}, "notes": ["The gradients are for atoms at rest. Vzz is the tensor's principal value of largest size. A coupling is the size of eQVzz/h, for the isotope's tabulated quadrupole moment Q (Stone, IAEA, INDC(NDS)-0833, 2021). A site's number counts its element's sites in the structure's order.", "Spin–orbit coupling is left out, which can move the gradients at and beside Sn. In our tests it moved some heavy elements' by next to nothing, and Bi's in Bi₂Se₃ by over half.", "The remaining notes are on the crystal's structure and ground state.", "The gap of a halide in r²SCAN+rVV10 is typically 25 to 35% too narrow, by our tests.", "With spin–orbit coupling a gap in r²SCAN+rVV10 is usually too narrow, so it needn't be nearer the real one than the gap without."], "caution": "The crystal's structure or ground state is in some doubt; see the notes after the results.", "structure": {"cell": {"a": 5.845, "b": 22.911, "c": 5.876}, "sites": [["Rb", "2a", 0, 0, 0], ["Na", "4d", 0, 0.2504, 0.476], ["Sn", "4d", 0, 0.3765, 0.9745], ["Br", "2b", 0, 0.5, 0.9401], ["Br", "4d", 0, 0.1181, 0.4718], ["Br", "4d", 0, 0.2453, 0.977], ["Br", "4d", 0, 0.3828, 0.4502]], "relaxed_in": "r²SCAN+rVV10", "starting_structure": "a calculated one from the Alexandria database"}, "values": {"sites": {"Rb": {"Vzz_1e21_V_per_m2": -0.49, "asymmetry": 0.47, "isotope": "87Rb", "quadrupole_coupling_size_MHz": 1.58, "highest_NQR_line_MHz": 0.817}, "Na": {"Vzz_1e21_V_per_m2": 0.21, "asymmetry": 0.34, "isotope": "23Na", "quadrupole_coupling_size_MHz": 0.516, "highest_NQR_line_MHz": 0.263}, "Sn": {"Vzz_1e21_V_per_m2": -1.46, "asymmetry": 0.37}, "Br1": {"Vzz_1e21_V_per_m2": 24.7, "asymmetry": 0.01, "Vzz_axis": "along b (towards a neighbouring Sn)", "isotope": "79Br", "quadrupole_coupling_size_MHz": 185, "highest_NQR_line_MHz": 92.4}, "Br2": {"Vzz_1e21_V_per_m2": 23.5, "asymmetry": 0.29, "Vzz_axis": "along a (towards a neighbouring Sn)", "isotope": "79Br", "quadrupole_coupling_size_MHz": 175, "highest_NQR_line_MHz": 88.7}, "Br3": {"Vzz_1e21_V_per_m2": 4.76, "asymmetry": 0.0, "Vzz_axis": "along b (towards a neighbouring Sn)", "isotope": "79Br", "quadrupole_coupling_size_MHz": 35.5, "highest_NQR_line_MHz": 17.8}, "Br4": {"Vzz_1e21_V_per_m2": 23.8, "asymmetry": 0.28, "Vzz_axis": "along c (towards a neighbouring Sn)", "isotope": "79Br", "quadrupole_coupling_size_MHz": 178, "highest_NQR_line_MHz": 90.0}}}, "ground_state": {"method": "r²SCAN+rVV10", "program": "dft", "energy_above_hull_meV_per_atom": 49, "magnetic_order": "none"}, "notes_on_the_results": {"notes": ["By Löwdin's projections, Br1's p orbital along the axis of Vzz holds 1.61 electrons, and the two across it 1.93 each on average; Br2's p orbital along the axis of Vzz holds 1.64 electrons, and the two across it 1.93 each on average; Br4's p orbital along the axis of Vzz holds 1.63 electrons, and the two across it 1.93 each on average. These counts move charge from anions to cations, so they compare only between sites with like neighbours, and to about 0.03 electron. In our tests such counts followed large changes of a gradient, but not always those of about 10%.", "The remaining notes are on the crystal's structure and ground state.", "The crystal's relaxation moved far from the starting structure."]}, "run_times": {"this_property": ["r²SCAN+rVV10 single point with electric field gradients (12 atoms, 100 k-points): 60 s on 4 vCPUs (Intel Xeon).", "r²SCAN+rVV10 single point (12 atoms, 100 k-points): 75 s on 4 vCPUs (Intel Xeon).", "Together these used 9.0 vCPU-minutes."]}}